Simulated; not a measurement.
{"formula": "KNaLiI3", "space_group": "P2_1/m", "property": "relaxed structure and formation energy", "method": {"name": "r²SCAN+rVV10", "program": "our DFT code"}, "notes": ["A learned potential took the relaxation's first steps, and DFT finished it. No distortion of lower symmetry was looked for, except any that an order of spins or orbitals brings, so the crystal may be unstable against one.", "The values with spin–orbit coupling rest on a further run, with no atom moved. All the others leave it out. In our tests on six compounds, our DFT code and VASP differed by 0.01 eV per atom on average in the coupling's effect on the formation energy.", "The hull is built from a list of measured and predicted phases of these elements, in the same method. Most of those were relaxed by a learned potential and then loosely by DFT, which in a few left the potential's cell as it was.", "A label such as I1 counts that element's sites, in the structure's order.", "The formation energy is relative to bcc K, bcc Na, bcc Li and solid I₂.", "Our list of phases has no other structure of this formula, so none was compared.", "The gap of a halide in r²SCAN+rVV10 is typically 25 to 35% too narrow, by our tests.", "With spin–orbit coupling a gap in r²SCAN+rVV10 is usually too narrow, so it needn't be nearer the real one than the gap without."], "values": {"formation_energy_eV_per_atom": -1.486, "energy_above_hull_meV_per_atom": 25, "cohesive_energy_eV_per_atom": 2.83, "band_gap_eV": 4.44, "gap_is_direct": true, "least_direct_gap_eV": 4.44, "density_g_per_cm3": 3.45, "volume_Å3_per_atom": 36.12, "magnetic_order": "none", "formation_energy_with_spin_orbit_eV_per_atom": -1.471, "band_gap_with_spin_orbit_eV": 4.16, "least_direct_gap_with_spin_orbit_eV": 4.16, "dimensions_of_bonding": 3, "is_polar": false, "nearest_neighbours_Å": {"Li–I": 2.68, "Na–I": 3.13, "K–I": 3.45}, "neighbours": {"K": "7 I at 3.45 to 3.78 Å", "Na": "6 I at 3.13 to 3.49 Å [NaI₆ octahedron, uneven bonds, angles 85 to 96°]", "Li": "4 I (1 at 2.68, 2 at 2.76 and 1 at 2.81 Å) [LiI₄ tetrahedron, angles 103 to 114°]", "I1": "1 Li at 2.68 Å, 2 Na at 3.23 Å and 3 K (2 at 3.57 and 1 at 3.61 Å)", "I2": "3 Na (1 at 3.13 and 2 at 3.14 Å) and 2 K at 3.45 Å", "I3": "3 Li (2 at 2.76 and 1 at 2.81 Å), 1 Na at 3.49 Å and 2 K at 3.78 Å"}, "shortest_distances_of_other_pairs_Å": {"Li–Li": 3.38, "Na–Li": 3.85}, "lowest_mixture_of_other_formulas": [{"formula": "K2LiI3", "space_group": "Pnma", "share_of_atoms": 0.5, "formation_energy_eV_per_atom": -1.585, "structure_is_from": "Alexandria"}, {"formula": "NaI", "space_group": "Fm-3m", "share_of_atoms": 0.333, "formation_energy_eV_per_atom": -1.472, "structure_is_from": "the Materials Project"}, {"formula": "LiI", "space_group": "Fm-3m", "share_of_atoms": 0.167, "formation_energy_eV_per_atom": -1.365, "structure_is_from": "the Materials Project"}], "energy_above_that_mixture_meV_per_atom": 25}, "structure": {"cell": {"a": 9.418, "b": 4.602, "c": 10.336, "beta": 104.65}, "sites": [["K", "2e", 0.1959, 0.25, 0.2284], ["Na", "2e", 0.6578, 0.25, 0.1324], ["Li", "2e", 0.0958, 0.25, 0.6067], ["I", "2e", 0.1016, 0.25, 0.8669], ["I", "2e", 0.5497, 0.25, 0.8197], ["I", "2e", 0.7947, 0.25, 0.4798]], "relaxed_in": "r²SCAN+rVV10", "before_relaxation": {"source": "a calculated one from the Alexandria database", "space_group": "P2_1/m", "cell": {"a": 9.746, "b": 4.65, "c": 10.695, "beta": 104.18}, "sites": [["K", "2e", 0.1925, 0.25, 0.2183], ["Na", "2e", 0.6576, 0.25, 0.1332], ["Li", "2e", 0.0911, 0.25, 0.6037], ["I", "2e", 0.1022, 0.25, 0.8594], ["I", "2e", 0.5539, 0.25, 0.8273], ["I", "2e", 0.8016, 0.25, 0.4805]]}}, "notes_on_the_results": {"notes": ["Through its 6 I, Na shares edges with 4 Na and 2 Li, and a corner with 1 Li. Through its 4 I, Li shares edges with 2 Na and 2 Li, and corners with 1 Na and 2 Li (Li–I–Li 113°). That count leaves out K.", "No moments survive from a start with parallel spins.", "The band gap is direct, at Γ."], "on_the_method": {"known_error": "On compounds with a large volume per atom in our tests, it missed measured formation enthalpies by 0.06 eV per atom and volumes by 1.7% on average. Its competing phases and elements may have used any of our builds. Put on one zero, their energies agreed within 0.13 meV per atom in nine of ten, but about one magnetic run in fifty ended in another state."}}, "run_times": {"relaxation_and_ground_state": ["The learned potential PET-MAD, first guess at the structure, which DFT may not use (12 atoms): 14 s on 4 vCPUs (Intel Xeon).", "Our DFT code, r²SCAN+rVV10 single point, 2 runs (12 atoms): 10 s (16 k-points) and 16 s (24 k-points, spin-polarised) on 4 vCPUs (Intel Xeon).", "Our DFT code, r²SCAN+rVV10 relaxation, 2 runs (12 atoms): 5 s (24 k-points, 6 steps) and 5 s (80 k-points, 2 steps) on 16 vCPUs (AMD EPYC).", "Our DFT code, r²SCAN+rVV10 single point with band energies (12 atoms, 24 k-points, bands at 57 k-points): 7 s on 16 vCPUs (AMD EPYC).", "Our DFT code, r²SCAN+rVV10 single point with band energies (12 atoms, 24 k-points, bands at 10 k-points): 12 s on 4 vCPUs (Intel Xeon).", "Our DFT code, r²SCAN+rVV10+SOC single point with band energies, 2 runs (12 atoms, 16 k-points): 11 s (bands at 11 k-points) and 15 s (with a search for the band edges over many further k-points) on 16 vCPUs (Intel Xeon).", "Together these used 15 vCPU-minutes."]}}